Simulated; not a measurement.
{"formula": "Na5W14O44", "space_group": "P-1", "property": "magnetic ground state among collinear orders", "method": {"name": "r²SCAN+U (U = 3 eV on W)", "program": "dft", "known_error": "On oxides and halides with a U in our tests, it told rightly whether a magnet has a net moment or is an antiferromagnet in 158 of 184, missed measured ordered moments by 0.3 μB on average, and gave an order to 10 of 11 that really have none. Its competing phases and elements may have used any of our builds. Put on one zero, their energies agreed within 0.13 meV per atom in nine of ten, but about one magnetic run in fifty ended in another state."}, "notes": ["The moments are spins alone, and a site's is that within a sphere whose radius is about 0.4 of its atom's shortest bond.", "A label such as W1 counts that element's sites, in the structure's order.", "The values with spin–orbit coupling rest on a further run, with no atom moved and the spins started along c. All the others leave it out.", "The polarisation is averaged over about 0.1 eV."], "caution": "Some of these results are doubtful; see the notes after them.", "structure": {"cell": {"a": 7.289, "b": 7.308, "c": 18.515, "alpha": 96.15, "beta": 90.67, "gamma": 119.62}, "sites": [["Na", "1a", 0, 0, 0], ["Na", "2i", 0.1883, 0.3434, 0.1612], ["Na", "2i", 0.3008, 0.058, 0.6128], ["W", "2i", 0.1895, 0.864, 0.1845], ["W", "2i", 0.2255, 0.4552, 0.3732], ["W", "2i", 0.213, 0.9561, 0.4014], ["W", "2i", 0.2783, 0.552, 0.5962], ["W", "2i", 0.2903, 0.1251, 0.8194], ["W", "2i", 0.3173, 0.6344, 0.8139], ["W", "2i", 0.3445, 0.6869, 0.0267], ["O", "2i", 0.0131, 0.05, 0.8482], ["O", "2i", 0.0227, 0.4163, 0.8271], ["O", "2i", 0.0598, 0.618, 0.6085], ["O", "2i", 0.0689, 0.26, 0.6089], ["O", "2i", 0.1503, 0.173, 0.3917], ["O", "2i", 0.1882, 0.9173, 0.2794], ["O", "2i", 0.1988, 0.4081, 0.2805], ["O", "2i", 0.208, 0.8198, 0.0651], ["O", "2i", 0.2172, 0.4245, 0.0469], ["O", "2i", 0.2327, 0.8394, 0.8264], ["O", "2i", 0.2425, 0.086, 0.7265], ["O", "2i", 0.2606, 0.5141, 0.5014], ["O", "2i", 0.249, 0.991, 0.4944], ["O", "2i", 0.2913, 0.5856, 0.7179], ["O", "2i", 0.3003, 0.7442, 0.3844], ["O", "2i", 0.3358, 0.6836, 0.9311], ["O", "2i", 0.3824, 0.1756, 0.9378], ["O", "2i", 0.3845, 0.4196, 0.8321], ["O", "2i", 0.3934, 0.1612, 0.1737], ["O", "2i", 0.405, 0.7978, 0.1814], ["O", "2i", 0.4861, 0.4681, 0.6111], ["O", "2i", 0.4884, 0.8363, 0.6127]], "relaxed_in": "r²SCAN+U (U = 3 eV on W)", "starting_structure": "a measured one from the Crystallography Open Database"}, "values": {"magnetic_order": "ferromagnetic", "kind_of_order_is_decided_in_this_method": false, "net_moment_μB_per_formula_unit": 1.0, "magnetisation_T": 0.014, "site_moments_μB": {"W1": 0.03, "W5": 0.1, "W6": 0.09, "O10": -0.03, "O18": -0.04}, "spin_polarisation_at_fermi_level_percent": 88, "whole_band_gap_of_the_insulating_spin_eV": 3.08, "with_spin_orbit": {"net_spin_moment_μB_per_formula_unit": 0.9}, "without_it_on_the_same_k_points": {"net_spin_moment_μB_per_formula_unit": 1.0}, "list_of_orders": [{"order": "parallel spins", "energy_meV_per_magnetic_atom": 0}, {"order": "no moments", "energy_meV_per_magnetic_atom": 41}]}, "ground_state": {"method": "r²SCAN+U", "program": "dft", "energy_above_hull_meV_per_atom": 10}, "notes_on_the_results": {"notes": ["By their coarse meshes of k-points, the list's energies can be several meV off.", "The magnetic order is undecided, since a rougher run with opposed spins, which are slight within the atomic spheres, ended near or below parallel spins and wasn't followed up. The values are for the lowest of the other states. The pairs that O bridges at over 140° are W–O–W at 3.64 Å (145°) and 3.68 Å (150°).", "No state is clearly lower than this one, of those found from 12 collinear starts. The list's distances and energies, per magnetic atom, are from rougher runs with fewer k-points, on the structure relaxed from parallel spins. With the two compared states relaxed and with the full k-points, the best other state lies 37 meV per magnetic atom higher. One rougher run, whose opposed spins are slight within the atomic spheres, ended level with parallel spins, and isn't counted among the other states. So parallel spins may lead by less or not at all. The atoms that count as magnetic here are 2/7 of the W.", "The electrons with a U may settle in several states, and this is the lowest that a search found in this cell.", "The ground state's Fermi level lies about 0.2 eV above a gap of about 2.7 eV, with 1 electron between them for every 63 atoms. A functional without exact exchange, or a high symmetry, can spread out a carrier that the real crystal traps. It is a half-metal, with its gap in the minority spin. The polarisation's average reaches an edge of that gap, so the polarisation isn't a half-metal's 100% in the other spin, and the crystal may only be near one.", "The crystal comes out as a metal with its U, which suits insulators: a U favours moments, and an order of charges or orbitals that would open a gap can be missed.", "Spin–orbit coupling takes the ground state's density of states at the Fermi level from 0.05 to 0.08 per eV per atom."]}}